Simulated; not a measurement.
{"material": "amorphous SiO₂/largely crystalline HfO₂ with an oxide layer of 75% Na and 25% In", "family": "dipole layers between amorphous silica and largely crystalline hafnia", "design": {"dopant": "In", "codopant": "Na", "share": 75}, "added_cations_1e14_per_cm2": {"In": 1.81, "Na": 5.44}, "method": "Learned potentials made this structure. NEP89 quenched the two films, and PET-MAD relaxed them, and then, with every mass set to 25 u, melted the middle of the stack at 5000 K, held it at 3200 K for 4.5 ps, cooled it to 1400 K in 9 ps and then to 100 K, and relaxed it. r²SCAN at 500 eV (PAW, Γ point, dipole correction) then relaxed it for up to 12 steps, towards 0.12 eV/Å. Atoms tagged 0 stayed where the potentials put them, and those tagged 2 moved as one body. The undoped stacks' and crystalline oxides' values were calculated beforehand in the DFT code, with the same PAW files. A threshold shift is the vacuum step of a blank, which is the same stack with a layer of HfO₂, less this stack's.", "check_against_measurements": "This method missed its check: for six elements, differences between mean shifts were 0.32 V off, where 0.25 was allowed and predicting no change gives 0.44. That supports a large change's direction, and not its size. The other quantities are unchecked. No measured shift was compared for In. No measured shift was compared for Na.", "limits": "There is no silicon channel, gate metal or fixed charge, and the layer was put at the interface by hand. The potentials have no explicit long-range electrostatics. PET-MAD's energies favour large dipoles more than r²SCAN's do, so it probably exaggerates differences between layers. The slab's free faces can set its gap. The melt's height is fixed by an assumed volume for each oxide, which the added thickness mostly repeats.", "note": "This is one small glass. Its step scatters from glass to glass by 0.6 to 1.2 V, depending on the layer, so only the mean of many is a prediction. A state's shares are as the DFT code divides it among the atoms, and another division would give other shares.", "zero_of_the_shifts": "The blank only adds HfO₂ to HfO₂, which should shift nothing, yet its vacuum step lies 0.26 ± 0.05 V from that of the stack with no layer, for an unknown cause. So the zero of these shifts is unsure by about that much, and those from the blank were mostly more negative than the measured ones.", "threshold_shift_of_all_cells_V": {"mean": -1.382, "standard_error": 0.087, "cells": 126, "mean_from_the_stack_with_no_layer": -1.115}, "r2SCAN": {"vacuum_step_hafnia_less_silica_eV": 0.011, "slab_gap_eV": 4.039, "highest_filled_state_shares": {"Si": 0.0, "O": 0.95, "Hf": 0.04, "Na": 0.0, "In": 0.0}, "lowest_empty_state_shares": {"Si": 0.08, "O": 0.59, "Hf": 0.07, "Na": 0.05, "In": 0.21}, "threshold_shift_V": -1.863, "largest_force_left_eV_per_angstrom": 0.086, "dopants": {"In": {"effective_coordination_number": 4.84, "oxygen_bond_angstrom": 2.114, "share_of_its_oxygens_on_Si": 0.5, "share_of_its_oxygens_on_Hf": 0.5}, "Na": {"effective_coordination_number": 4.56, "oxygen_bond_angstrom": 2.39, "share_of_its_oxygens_on_Si": 0.87, "share_of_its_oxygens_on_Hf": 0.39}}, "Si_O_Si_bridges": 41, "oxygens_on_one_Si": 14, "O_O_bonds": 0}, "structure_from_the_learned_potentials": {"cell_angstrom": [10.5, 10.5, 28.0], "elements": "Si Si Si O O O O O Si O O O O O O O O O Si O Si O O O Si O O O O O Si O Si O O Si Si O Si Si Si O O O Si O O O Si O O Si O Si Si O O O O O O O O Si O O O Si Si O Si Si Hf O O Hf Hf O Hf O O O O O O Hf O Hf O Hf Hf O O Hf Hf O O O O Hf O O Hf O O O O Hf Hf Hf O Hf O O O O O Hf O O O O O Hf O Hf Hf O Hf O O O Hf O Hf O O O O O Hf O O O O O Na Na Na Na O O In O Na O Na In", "tags": "10100011001001011011010010101011010110001111011001101101000110010101100012212221222112122222121212221112112111221111212111212122111122222121112111111111111111", "positions_angstrom": [[5.082, 9.512, 10.503], [5.356, 6.507, 5.777], [5.548, 1.614, 9.126], [4.18, 5.397, 5.616], [1.628, 4.806, 5.544], [1.114, 8.47, 7.711], [4.786, 2.514, 10.202], [5.162, 1.276, 13.471], [8.049, 5.33, 5.989], [6.78, 2.412, 8.442], [7.236, 1.091, 11.872], [6.089, 2.103, 5.925], [2.906, 4.525, 7.84], [5.606, 9.512, 12.026], [0.042, 10.028, 5.912], [8.901, 3.133, 11.566], [2.724, 6.41, 12.319], [6.75, 5.894, 5.184], [2.884, 5.621, 9.148], [5.588, 4.211, 12.251], [1.043, 8.726, 6.119], [5.416, 8.092, 9.739], [2.514, 9.02, 5.559], [9.442, 9.755, 8.245], [0.266, 1.56, 9.478], [4.476, 9.098, 7.463], [3.308, 3.15, 12.317], [7.927, 3.803, 6.497], [4.209, 5.097, 14.644], [8.487, 1.21, 6.694], [9.939, 4.048, 10.68], [1.657, 0.986, 10.083], [0.017, 8.71, 8.869], [0.46, 4.629, 11.774], [3.513, 2.834, 5.903], [1.982, 10.073, 10.9], [8.794, 1.484, 11.733], [0.571, 7.324, 5.458], [4.574, 1.642, 6.276], [4.758, 7.742, 8.297], [6.251, 0.265, 12.929], [9.477, 0.997, 10.284], [3.481, 9.698, 10.385], [5.888, 0.153, 9.679], [0.358, 5.767, 5.897], [0.36, 3.149, 9.675], [1.749, 10.068, 12.44], [5.62, 6.753, 7.359], [9.351, 6.058, 8.423], [1.534, 5.977, 9.983], [9.099, 5.008, 9.652], [4.083, 9.208, 5.882], [3.907, 4.88, 10.176], [1.359, 6.018, 11.682], [9.804, 0.37, 7.116], [9.604, 7.438, 9.209], [4.896, 7.964, 5.158], [0.142, 5.61, 7.518], [4.504, 1.344, 7.881], [0.073, 7.637, 15.022], [0.218, 6.962, 12.486], [0.369, 1.413, 7.821], [4.37, 0.25, 5.458], [4.401, 3.723, 11.287], [9.456, 5.36, 5.162], [0.799, 9.111, 10.215], [3.315, 7.041, 8.463], [4.484, 6.475, 15.376], [9.936, 6.628, 13.941], [8.207, 6.273, 7.309], [3.06, 4.377, 6.217], [7.349, 2.369, 6.905], [1.348, 5.116, 18.715], [9.94, 5.277, 22.786], [6.444, 8.084, 22.842], [8.161, 10.435, 18.599], [1.194, 9.235, 22.41], [9.942, 0.027, 22.787], [8.191, 3.985, 22.415], [3.049, 2.606, 15.309], [1.192, 7.765, 21.02], [1.19, 5.241, 20.828], [2.941, 5.278, 22.782], [8.462, 3.904, 17.224], [4.578, 6.298, 17.026], [2.942, 1.402, 21.312], [2.861, 1.122, 19.164], [8.194, 9.234, 22.415], [6.439, 2.835, 22.842], [6.441, 1.398, 21.317], [1.192, 3.985, 22.41], [8.19, 2.514, 21.028], [8.293, 6.725, 16.985], [2.943, 6.652, 21.312], [8.011, 5.471, 18.527], [4.7, 10.491, 20.829], [6.588, 1.338, 19.21], [2.943, 8.088, 22.837], [4.697, 5.242, 20.83], [4.692, 3.985, 22.412], [3.185, 3.984, 18.494], [6.228, 3.144, 15.303], [10.062, 7.815, 17.074], [8.193, 7.764, 21.026], [8.385, 6.984, 13.651], [0.955, 3.642, 17.406], [8.191, 5.238, 20.832], [2.816, 7.687, 17.351], [10.032, 3.802, 16.028], [2.761, 2.318, 17.255], [4.695, 7.766, 21.024], [9.94, 1.399, 21.315], [3.284, 7.59, 15.41], [9.932, 1.125, 19.201], [1.339, 1.021, 17.046], [6.406, 6.481, 19.233], [8.191, 10.489, 20.832], [4.525, 3.154, 14.093], [6.441, 5.275, 22.789], [8.825, 9.263, 16.142], [4.758, 1.555, 17.294], [9.725, 9.094, 18.663], [1.19, 10.491, 20.828], [6.598, 2.545, 17.124], [9.945, 8.087, 22.838], [4.897, 0.064, 18.719], [4.696, 9.235, 22.413], [1.19, 2.514, 21.021], [1.016, 10.484, 18.659], [7.97, 1.123, 16.914], [2.919, 6.473, 19.16], [9.93, 6.04, 19.094], [6.443, 6.649, 21.316], [4.693, 2.516, 21.023], [9.941, 6.65, 21.314], [6.442, 0.025, 22.791], [2.943, 0.028, 22.781], [9.995, 5.093, 14.504], [2.94, 2.838, 22.836], [5.751, 7.168, 14.683], [4.745, 5.285, 18.756], [6.478, 9.435, 18.279], [9.942, 2.837, 22.839], [1.162, 6.369, 17.199], [1.275, 8.942, 17.276], [10.002, 2.185, 15.084], [1.519, 1.628, 13.592], [2.788, 2.542, 8.927], [10.005, 9.123, 12.25], [4.916, 6.47, 12.505], [3.64, 9.113, 18.358], [6.274, 4.093, 18.389], [7.449, 8.059, 15.185], [9.572, 0.761, 12.924], [7.591, 4.566, 13.319], [7.167, 10.048, 14.085], [2.079, 8.208, 13.709], [8.826, 0.538, 15.014]]}, "structure_after_r2SCAN": {"cell_angstrom": [10.5, 10.5, 28.0], "elements": "Si Si Si O O O O O Si O O O O O O O O O Si O Si O O O Si O O O O O Si O Si O O Si Si O Si Si Si O O O Si O O O Si O O Si O Si Si O O O O O O O O Si O O O Si Si O Si Si Hf O O Hf Hf O Hf O O O O O O Hf O Hf O Hf Hf O O Hf Hf O O O O Hf O O Hf O O O O Hf Hf Hf O Hf O O O O O Hf O O O O O Hf O Hf Hf O Hf O O O Hf O Hf O O O O O Hf O O O O O Na Na Na Na O O In O Na O Na In", "tags": "10100011001001011011010010101011010110001111011001101101000110010101100012212221222112122222121212221112112111221111212111212122111122222121112111111111111111", "positions_angstrom": [[5.056, 9.559, 10.483], [5.356, 6.507, 5.777], [5.554, 1.615, 9.113], [4.18, 5.397, 5.616], [1.628, 4.806, 5.544], [1.114, 8.47, 7.711], [4.797, 2.538, 10.159], [5.108, 1.454, 13.36], [8.049, 5.33, 5.989], [6.78, 2.412, 8.442], [7.179, 1.2, 11.767], [6.089, 2.103, 5.925], [2.906, 4.525, 7.84], [5.559, 9.628, 12.009], [0.042, 10.028, 5.912], [8.912, 3.185, 11.521], [2.775, 6.518, 12.125], [6.75, 5.894, 5.184], [2.899, 5.627, 9.111], [5.669, 4.332, 12.1], [1.043, 8.726, 6.119], [5.385, 8.109, 9.756], [2.514, 9.02, 5.559], [9.442, 9.755, 8.245], [0.238, 1.622, 9.453], [4.476, 9.098, 7.463], [3.327, 3.333, 12.164], [7.927, 3.803, 6.497], [4.226, 5.381, 14.348], [8.487, 1.21, 6.694], [9.953, 4.1, 10.676], [1.618, 1.038, 10.061], [0.017, 8.71, 8.869], [0.48, 4.696, 11.755], [3.513, 2.834, 5.903], [1.968, 10.136, 10.866], [8.74, 1.562, 11.622], [0.571, 7.324, 5.458], [4.574, 1.642, 6.276], [4.758, 7.742, 8.297], [6.201, 0.425, 12.868], [9.398, 1.073, 10.166], [3.462, 9.759, 10.326], [5.901, 0.146, 9.629], [0.358, 5.767, 5.897], [0.368, 3.206, 9.651], [1.763, 10.188, 12.403], [5.62, 6.753, 7.359], [9.351, 6.058, 8.423], [1.523, 5.926, 9.895], [9.08, 5.026, 9.644], [4.083, 9.208, 5.882], [4.029, 4.971, 10.059], [1.386, 6.073, 11.583], [9.804, 0.37, 7.116], [9.61, 7.439, 9.203], [4.896, 7.964, 5.158], [0.142, 5.61, 7.518], [4.504, 1.344, 7.881], [0.189, 7.892, 14.809], [0.28, 7.09, 12.294], [0.369, 1.413, 7.821], [4.37, 0.25, 5.458], [4.474, 3.821, 11.167], [9.456, 5.36, 5.162], [0.803, 9.145, 10.195], [3.315, 7.041, 8.463], [4.65, 6.743, 15.028], [9.961, 6.938, 13.745], [8.207, 6.273, 7.309], [3.06, 4.377, 6.217], [7.349, 2.369, 6.905], [1.547, 5.489, 18.342], [10.108, 5.694, 22.399], [6.611, 8.501, 22.454], [8.354, 10.761, 18.222], [1.361, 9.652, 22.023], [10.11, 0.444, 22.4], [8.358, 4.401, 22.028], [3.072, 2.94, 15.048], [1.36, 8.182, 20.633], [1.358, 5.657, 20.441], [3.108, 5.694, 22.395], [8.6, 4.224, 16.903], [4.725, 6.628, 16.671], [3.11, 1.818, 20.925], [3.014, 1.508, 18.802], [8.361, 9.651, 22.028], [6.606, 3.251, 22.455], [6.608, 1.815, 20.93], [1.359, 4.402, 22.023], [8.357, 2.93, 20.641], [8.394, 7.055, 16.645], [3.11, 7.068, 20.925], [8.149, 5.81, 18.184], [4.868, 10.907, 20.442], [6.756, 1.715, 18.818], [3.11, 8.504, 22.45], [4.865, 5.658, 20.443], [4.86, 4.402, 22.025], [3.341, 4.369, 18.154], [6.328, 3.527, 15.032], [10.236, 8.076, 16.878], [8.36, 8.181, 20.639], [8.517, 7.552, 13.381], [1.077, 3.983, 17.109], [8.358, 5.654, 20.445], [3.009, 8.07, 16.955], [10.154, 4.046, 15.714], [2.864, 2.668, 16.984], [4.862, 8.182, 20.637], [10.107, 1.816, 20.928], [3.6, 8.001, 15.025], [10.091, 1.494, 18.808], [1.46, 1.352, 16.695], [6.566, 6.866, 18.848], [8.359, 10.905, 20.445], [4.598, 3.404, 13.908], [6.609, 5.692, 22.402], [8.966, 9.59, 16.019], [4.892, 1.923, 16.94], [9.922, 9.428, 18.42], [1.358, 10.907, 20.441], [6.745, 2.89, 16.842], [10.112, 8.503, 22.451], [5.063, 0.432, 18.341], [4.863, 9.652, 22.026], [1.357, 2.931, 20.634], [1.17, 10.811, 18.302], [8.136, 1.502, 16.579], [3.103, 6.884, 18.782], [10.101, 6.507, 18.64], [6.611, 7.065, 20.929], [4.86, 2.932, 20.636], [10.109, 7.066, 20.927], [6.61, 0.442, 22.404], [3.111, 0.444, 22.394], [9.843, 5.415, 14.302], [3.107, 3.254, 22.449], [6.05, 7.172, 14.369], [4.905, 5.665, 18.402], [6.633, 9.802, 17.888], [10.11, 3.253, 22.452], [1.418, 6.699, 16.81], [1.412, 9.255, 16.935], [10.131, 2.465, 14.717], [1.688, 1.756, 13.517], [2.79, 2.572, 8.981], [9.88, 9.181, 12.102], [4.974, 6.621, 12.143], [3.766, 9.519, 17.978], [6.425, 4.456, 18.08], [7.527, 8.384, 15.049], [9.546, 0.781, 12.75], [7.376, 5.16, 13.591], [7.13, 10.307, 14.056], [2.116, 8.306, 13.499], [8.976, 0.777, 14.789]]}, "run_times": ["melt and quench of 2 cells with the learned potential PET-MAD, 64 runs (158 atoms): 2,750 to 7,012 s each on 4 vCPUs (AMD EPYC, Intel Xeon).", "r²SCAN relaxation, 126 runs (158 atoms): 117 to 786 s each on 16 vCPUs (AMD EPYC, Intel Xeon).", "HSE06 single point, 4 runs (158 atoms): 365 to 646 s each on 16 vCPUs (AMD EPYC)."]}